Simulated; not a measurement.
{"property": "adsorption energy", "adsorbate": "TiCl4", "adsorbate_name": "titanium tetrachloride", "adsorbate_formula": "Cl4Ti", "surface": "bare anatase TiO₂(101)", "series": ["Adsorption of compounds of Ti on bare anatase TiO₂(101), changing the ligands", "Adsorption of the compounds MCl4 on bare anatase TiO₂(101), changing the central atom M", "Adsorption of TiCl4 on bare oxides, changing the oxide", "Adsorption of TiCl4 on bare TiO₂ and SrTiO₃, changing the form and face"], "definition": "The energy of the slab with one adsorbate, less those of the relaxed clean slab and the free adsorbate, so that a negative one means binding. It has no zero-point, thermal or spin–orbit term.", "method": "Plane-wave PAW DFT, with a dipole correction and Gaussian smearing of 0.01 eV, extrapolated to none. r²SCAN+rVV10 relaxed the slabs at a cutoff of 570 eV with the Γ point. rev-vdW-DF2, RPBE-D3, HSE06-D3 and ωB97M-V are self-consistent single points on those structures, at 510 eV (570 for ωB97M-V). D3 is the dftd3 library's, with zero damping for RPBE and Becke–Johnson damping for HSE06. The free adsorbate is in a box, at Γ. The DFT code's cutoffs are the middle of a smooth edge, and its single points have its search for lower electronic states. The slab's runs have no spin, and that with the adsorbate was tested for a magnetic state.", "slab": "The slab was cut from the bulk crystal, with 4 corrugated layers, of which the lowest is held. Its back is bare and relaxed. Its cell has 96 O and 48 Ti, and one adsorbate on one side, which is 0.86 per nm².", "search": "The learned potential PET-MAD with D3 and another learned potential proposed poses from 208 starts and 48 further moves. DFT took a few steps in 7 trials, and went on to relax 4. The search was for the whole molecule, and didn't look for its reactions, whose products may lie much lower. Starts were put in contact, so a barrier may lie between the gas and a structure here.", "known_errors": "Against 25 measured energies of small molecules on bare MgO, TiO₂ and ZnO, r²SCAN+rVV10 passed our check. It missed them by 0.12 eV on average (20% of their mean), always binding too strongly, and changes between like cases by 0.08 eV (23%). The other methods' errors in the energies were 9% in rev-vdW-DF2, 17% in RPBE-D3, 24% in HSE06-D3 and 19% in ωB97M-V. None of those adsorbates had Cl or Ti, so this case counts as unchecked. In 76 adsorptions of molecules on silicon and, less often, its oxide and nitride, mostly weak ones, the mean differences from our values corrected to CCSD(T) were 8% (0.05 eV) for r²SCAN+rVV10, 10% for rev-vdW-DF2, 12% for ωB97M-V, 15% for RPBE-D3 and 17% for HSE06-D3. In 70 random cases, two searches that were at least as thorough as this one differed by over 0.05 eV in five (by up to 1.2 eV, or about 50%), and in a sixth only one of them found a minimum with the molecule whole. So a lower structure is missed in a few per cent or more. In 25 cases, 1.3 to 2 times the area moved the energy by 0.02 eV on average (1%), and 0.19 at most. In 27 cases on nine crystalline faces, a slab half as thick again moved it by 0.01 eV on average (1%) and 0.08 at most, but on rutile TiO₂(110) the thickness moved it by up to 0.3 eV (12%).", "adsorption_energy_eV": {"r²SCAN+rVV10": -1.78, "rev-vdW-DF2": -1.3, "RPBE-D3": -0.84, "HSE06-D3": -2.06, "ωB97M-V": -1.74}, "agreement": "The 5 functionals agree on the sign. They span 1.22 eV, or 69% of r²SCAN+rVV10's value.", "log10_of_the_desorption_rate_per_s": {"about": "Only an estimate, which takes the binding energy for the barrier. Its prefactor of 1e16 per second is assumed, and could be off by two or three powers of ten. Each 0.1 eV of error in the energy is about another, and r²SCAN+rVV10 mostly binds too strongly, so the true rate is probably higher, and may lie outside the range. A reaction may come first.", "150 °C": {"r²SCAN+rVV10": -5, "range_over_the_functionals": [-9, 6]}, "300 °C": {"r²SCAN+rVV10": 0, "range_over_the_functionals": [-2, 9]}}, "in_r²SCAN+rVV10": {"geometry": {"about": "A bond here is a distance within 0.4 Å of the sum of two covalent radii, or 0.3 Å with H.", "binding": "Its Ti is bonded to 2 O of the surface; 3 of its Cl are each bonded to 1 Ti of the surface.", "bonds_to_the_surface": {"adsorbate Ti (which had bonds to 4 Cl) to surface O (which had bonds to 2 Ti)": {"ang": [1.9, 1.91], "bond_index_ICOBI": [0.75, 0.75]}, "adsorbate Cl (which had bonds to 1 Ti) to surface Ti (which had bonds to 5 O)": {"ang": [2.41, 2.41, 2.5], "bond_index_ICOBI": [0.54, 0.54, 0.41]}}, "height_of_its_lowest_Ti_over_the_outermost_O_ang": 1.23, "its_most_changed_bonds_free_and_adsorbed_ang": {"Ti–Cl": [[2.172, 2.547], [2.172, 2.546], [2.172, 2.485], [2.172, 2.221]]}, "largest_move_in_the_slab_but_for_H_ang": {"O": 0.5}, "shortest_distance_to_its_periodic_images_ang": 6.07}, "parts_of_the_energy_eV": {"straining_the_slab": 2.6, "straining_the_adsorbate": 3.98, "between_its_periodic_images_without_the_slab": 0.0, "joining_the_two_in_those_shapes": -8.36}, "rVV10's_term_within_the_whole_eV": -0.61, "bader_charges_e": {"net_on_the_adsorbate's_atoms": -0.06, "at_its_closest_bonds_before_and_after": {"adsorbate Ti (which had bonds to 4 Cl)": [2.03, 2.19], "surface O (which had bonds to 2 Ti)": [-1.04, -1.17], "adsorbate Cl (which had bonds to 1 Ti)": [-0.51, -0.57], "surface Ti (which had bonds to 5 O)": [2.29, 2.31]}}, "dipole_of_the_free_adsorbate_debye": 0.0, "shift_of_the_vacuum_level_on_adsorption_eV": 0.79, "vibrations": {"about": "Harmonic and unscaled. The slab is fixed but for atoms bonded to the adsorbate (unless 6.5 or more times as heavy as their partner), so some modes are partly the slab's. The zero-point change is with all of it fixed. The adsorbed list has only modes with over 12% of their kinetic energy on the adsorbate, so it may lack the Ti–O stretching against the surface, in which mostly the slab's lighter atom moves. Modes against the surface are rough, and those under 100 cm⁻¹ aren't listed.", "free_per_cm": [505, 502, 502, 384, 133, 133, 133, 113, 113], "adsorbed_per_cm": [456, 414, 372, 366, 331, 311, 257, 254, 240, 226, 212, 203, 199, 170, 159, 156, 125, 122, 101], "change_of_zero_point_energy_on_adsorption_eV": 0.04}, "other_relaxed_structures": [{"binding": "Its Ti is bonded to 1 O of the surface; 2 of its Cl are each bonded to 1 Ti of the surface.", "closest_bonds": ["adsorbate Ti (which had bonds to 4 Cl) to surface O (which had bonds to 2 Ti), 1.84 Å", "adsorbate Cl (which had bonds to 1 Ti) to surface Ti (which had bonds to 5 O), 2.47 Å"], "energy_from_the_same_zero_eV": -1.65}, {"binding": "Its Ti is bonded to 1 O of the surface; 3 of its Cl are each bonded to 1 Ti of the surface.", "closest_bonds": ["adsorbate Ti (which had bonds to 4 Cl) to surface O (which had bonds to 2 Ti), 1.87 Å", "adsorbate Cl (which had bonds to 1 Ti) to surface Ti (which had bonds to 5 O), 2.53 Å"], "energy_from_the_same_zero_eV": -1.63}], "structure": {"about": "In Å, from the slab's nearest atom, with z along the outward normal.", "cell_ang": [[11.325, 0.0, 0.0], [0.0, 10.247, 0.0], [0.0, 0.0, 34.0]], "adsorbate": ["Ti 1.43 -0.30 1.23", "Cl 3.05 -2.22 1.57", "Cl 1.43 2.17 1.48", "Cl 1.42 -0.15 3.44", "Cl -0.21 -2.23 1.57"], "nearest_atoms_of_the_slab": ["O 0.00 0.00 0.00", "O 2.85 0.00 0.00", "Ti -0.48 -1.83 -0.79", "Ti 3.33 -1.83 -0.79", "Ti 1.43 3.40 -0.70", "O 1.43 -2.18 -0.92", "O -0.49 2.93 -0.73", "O 3.34 2.93 -0.73", "O -2.37 -2.25 -0.67", "O 5.22 -2.25 -0.67", "O 1.43 1.58 -1.63", "O 1.43 5.07 0.01", "O -0.48 -3.66 -1.43", "O 3.33 -3.66 -1.43", "Ti -0.43 1.12 -1.53", "Ti 3.28 1.12 -1.53"]}}, "orbital_levels_from_the_vacuum_eV": {"about": "A thin slab's edges differ from a thick crystal's, and may be those of either face. An empty level within 1.2 eV of the vacuum is left out.", "r²SCAN+rVV10": {"clean_slab_over_the_whole_zone": {"highest_filled": -7.73, "lowest_empty": -4.96}, "free_adsorbate": {"highest_filled": -8.6, "lowest_empty": -4.53}, "clean_slab_on_the_mesh": {"highest_filled": -7.85, "lowest_empty": -4.96}, "with_the_adsorbate_on_the_mesh": {"highest_filled": -8.1, "lowest_empty": -5.76, "shares_of_those_on_the_adsorbate": [0.87, 0.0]}}, "HSE06": {"clean_slab_over_the_whole_zone": {"highest_filled": -8.46, "lowest_empty": -4.55}, "free_adsorbate": {"highest_filled": -9.23, "lowest_empty": -4.11}, "clean_slab_on_the_mesh": {"highest_filled": -8.58, "lowest_empty": -4.55}, "with_the_adsorbate_on_the_mesh": {"highest_filled": -8.69, "lowest_empty": -5.38, "shares_of_those_on_the_adsorbate": [0.88, 0.0]}}}, "runs_below": "They are those on the slab with its adsorbate, and any that ran out of memory. The references' had like inputs, and are left out with their warnings. The first steps were stopped after six on purpose, which the DFT code can call a failure.", "run_times": ["relaxations with a learned potential, and not DFT (149 atoms): 15 s on one shared H100.", "search for poses with the learned potential PET-MAD-S 1.6.0 and D3 (149 atoms): 1,917 s on 16 vCPUs (AMD EPYC).", "r²SCAN+rVV10 first steps from several poses in the DFT code, 2 runs (149 atoms): 312 to 359 s each on 8 vCPUs (AMD EPYC).", "r²SCAN+rVV10 relaxation, 2 runs (149 atoms): 188 to 198 s each on 8 vCPUs (AMD EPYC).", "r²SCAN+rVV10 forces at displaced structures, for vibrations, in the DFT code (149 atoms): 2,459 s on 8 vCPUs (AMD EPYC).", "r²SCAN+rVV10 single point, 3 runs (149 atoms): 246 to 330 s each on 8 vCPUs (AMD EPYC).", "rev-vdW-DF2 and RPBE single points (149 atoms): 55 s on 8 vCPUs (AMD EPYC).", "HSE06 single point (149 atoms): 21 s on one H200.", "ωB97M-V single point (149 atoms): 27 s on one H200."]}